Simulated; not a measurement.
{"formula": "K3PaSn2S6", "space_group": "C2/m", "property": "point defect", "of": {"defect": "Sb on Sn's site"}, "method": {"name": "DD-RSH-CAM supercell at one k-point, with the atoms held where r²SCAN+rVV10 left them after a search in PBEsol, and corrected for its size", "program": "VASP 6.6.1, with our DFT code for the band gap and the permittivities, and pydefect 0.10.1 for the correction", "known_error": "Seventeen donors' levels were 0.19 eV from measured ones on average, but the six deeper than 0.1 eV were 0.4 off and the worst 1.7."}, "notes": ["Charges from +1 to −1 were calculated, in a supercell of 48 atoms whose images lie 11.2 Å apart. There, at one mean-value k-point, away from Γ, VASP relaxed eleven defect structures with PBEsol, and then, with r²SCAN+rVV10, the best at each charge that the defect held. A relaxation stops, often at its first step in the second functional, once it is predicted to gain under 4 meV more in the first or 8 meV in the second, and that gain is counted. One that runs out of steps may have up to 50 meV left. The size correction (after Kumagai and Oba) uses a static permittivity of 7 to 42 by axis.", "Only the nearest neighbours are listed, so longer bonds may be left out.", "The remaining notes are on the crystal's structure and ground state.", "Few compounds of Pa have been made, so a missing competing phase is likelier than usual.", "The gap in r²SCAN+rVV10 is typically 20 to 30% too narrow, by our tests.", "With spin–orbit coupling a gap in r²SCAN+rVV10 is usually too narrow, so it needn't be nearer the real one than the gap without."], "caution": "Some of these results are doubtful; see the notes after them.", "structure": {"cell": {"a": 7.24, "b": 12.52, "c": 7.479, "beta": 108.74}, "sites": [["K", "2a", 0, 0, 0], ["K", "4g", 0, 0.3246, 0], ["Pa", "2d", 0, 0.5, 0.5], ["Sn", "4h", 0, 0.1653, 0.5], ["S", "4i", 0.2609, 0, 0.7071], ["S", "8j", 0.2228, 0.3454, 0.7049]], "relaxed_in": "r²SCAN+rVV10", "starting_structure": "a calculated one from the Alexandria database"}, "values": {"host_band_gap_eV": 2.65, "stable_charges": [1, 0], "transition_levels": [{"charges": "+1/0", "above_valence_band_eV": 0.89, "below_conduction_band_eV": 1.76}]}, "ground_state": {"method": "r²SCAN+rVV10", "program": "our DFT code", "energy_above_hull_meV_per_atom": 0, "magnetic_order": "none"}, "notes_on_the_results": {"notes": ["VASP then ran DD-RSH-CAM on four of the defect's structures and on the perfect cell, with the atoms held. Those are the states that were stable in r²SCAN or might become so, and the hybrid hasn't tested any other charge. The valence-band top is the perfect cell's highest level, moved by r²SCAN's step from its k-point to the true top, and the gap of 2.7 eV is DD-RSH-CAM's by our DFT code. These values leave out spin–orbit coupling, which narrows the ground state's gap by 0.16 eV. DD-RSH-CAM's share of exact exchange falls from 100% at short range to 16% at long range, which is the inverse of the crystal's electronic permittivity, and is half way between at 0.4 Å. Where a band edge is made of f levels, DD-RSH-CAM's gap can be far too wide. In our tests of CeO₂ and ThO₂, whose f shells are empty, it is 5.0 and 7.3 eV, where HSE06 gives 3.6 and 6.1.", "As the Fermi level rises through the gap, the defect's charge goes from +1 to 0. (+1/0) lies 0.89 eV above the valence-band top and 1.76 eV below the conduction-band bottom. No negative state was found to be stable in the gap (though the crossing (0/−1) lies only 0.15 eV inside the conduction band).", "Counting from the valence-band top, the study from r²SCAN+rVV10's energies, in HSE06's gap of 2.1 eV, has (+1/0) at 1.29 eV; (0/−1) at 1.76 eV. That puts (+1/0) 0.77 eV and (0/−1) 0.30 eV below HSE06's conduction-band bottom.", "At a charge of +1, it has 6 S at 2.75 to 2.82 Å, where Sn had 6 S at 2.90 Å. At a charge of 0, with one unpaired electron and 94% of the atoms' spin on one Pa, it has 6 S at 2.67 to 2.90 Å, where Sn had 6 S at 2.90 Å.", "Much of the conduction-band bottom lies on Pa, whose 5f levels r²SCAN+rVV10 misplaces, so the defect's levels are less sure than usual."]}, "run_times": {"this_property": ["Our DFT code, r²SCAN DFPT permittivity and Born charges with their ground state (12 atoms, 84 k-points, 128-point k-mesh for the field's response in a reduced basis, 1,152-point k-mesh for the sum of the electric susceptibility): 3.5 min on 16 vCPUs (Intel Xeon).", "Our DFT code, RPA@r²SCAN dielectric matrix at one q-point with its ground state (12 atoms, 3 k-points, 1,339 empty bands, 150 eV screening cutoff): 30 s on 16 vCPUs (Intel Xeon).", "Our DFT code, DD-RSH-CAM single point (12 atoms, 60 k-points): 4.7 min on 16 vCPUs (Intel Xeon).", "Our DFT code, DD-RSH-CAM's screened stand-in single point with band energies (12 atoms, 60 k-points, bands at 4 k-points): 4.2 min on 16 vCPUs (Intel Xeon).", "Our DFT code, r²SCAN single point, 2 runs (12 atoms): 7 s (30 k-points) and 18 s (5×5×5 k-mesh) on 4 vCPUs (AMD EPYC).", "Our DFT code, r²SCAN single point with band energies, 2 runs (12 atoms, 30 k-points): 7 s (bands at 56 k-points) and 9 s (bands at 77 k-points) on 16 vCPUs (AMD EPYC).", "Our DFT code, r²SCAN single point with band energies (12 atoms, 63 k-points, bands at 4 k-points): 15 s on 4 vCPUs (AMD EPYC).", "Our DFT code, HSE06 single point with band energies (12 atoms, 60 k-points, bands at 4 k-points): 3.3 min on 16 vCPUs (Intel Xeon).", "Our DFT code, r²SCAN DFPT Γ-point phonons, permittivity and Born charges with their ground state (12 atoms, 84 k-points, 128-point k-mesh for the field's response in a reduced basis, 1,152-point k-mesh for the sum of the electric susceptibility): 14 min on 16 vCPUs (AMD EPYC).", "pydefect, finite-size charge corrections, 20 runs: 2 to 3 s each on 4 vCPUs, summing to 46 s.", "Its runs, timed or not, include those on the perfect crystal, and the semilocal search for the defect's structures."]}}